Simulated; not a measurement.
{"formula": "SrGa3", "space_group": "P6_3/mmc", "property": "Bader charges", "method": {"name": "r²SCAN, with Bader's analysis of the density", "program": "our DFT code", "known_error": "In our tests on over 100 crystals, our DFT code's and VASP's mean charges of an element differed by 0.01 e in the median, and by about 0.3 e at most, in perchlorates, where our DFT code's match a calculation with all the electrons."}, "notes": ["A Bader charge is not an oxidation state: in a salt it's usually smaller, and in an alloy it also counts how the atoms share the space.", "Our own script averages the atoms' charges, and gives any maximum of the density on a bond between two like atoms of a non-metal or metalloid to those atoms.", "Electrons between the atoms, as in an electride, count as an atom's unless the density has a maximum there."], "structure": {"cell": {"a": 6.967, "c": 4.423}, "sites": [["Sr", "2c", "1/3", "2/3", 0.25], ["Ga", "6h", 0.866, 0.732, 0.25]], "relaxed_in": "r²SCAN", "starting_structure": "a calculated one from the Alexandria database"}, "values": {"mean_charges_e": {"Sr": 1.35, "Ga": -0.45}, "mean_basin_volumes_Å3": {"Sr": 20.1, "Ga": 24.3}}, "ground_state": {"method": "r²SCAN", "program": "our DFT code", "energy_above_hull_meV_per_atom": 121, "magnetic_order": "none"}, "run_times": {"this_property": ["Our DFT code, r²SCAN single point with Bader charges (8 atoms, 539 k-points): 14 s on 4 vCPUs (AMD EPYC)."]}}